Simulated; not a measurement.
{"what": "The least recoil energy that knocks Al off a surface, as in sputtering and in the ion step of plasma atomic layer etching", "surface": "bare Al(111), then modified (added H: 24 in the cell, or 29.0 per nm²)", "kick": "It's given to the Al atom, along the outward normal.", "series": "Other records change the material, its ending, the modifier, its coverage, the kicked atoms or the angle.", "method": "Born–Oppenheimer molecular dynamics in plane-wave PAW DFT, with r²SCAN in VASP, a cutoff of 400 eV and no dipole correction. It has a shifted 2×2 mesh, Gaussian smearing of 0.2 eV, whose free energy it follows, and the PAW files Al and H.", "search": "The kicked atoms are given one common velocity, and the rest start still, at 0 K. Velocity Verlet moves them on VASP's forces, with no thermostat and a time step that keeps each move under about 0.1 Å. As bonds stretch, the electrons are solved again from spin-polarised starts, and a lower state is taken. A trial near the threshold then goes back to about where that state became the lower. The energy that it still gains is added to the outward motion of the kicked atoms and their ligands. A trial ends once the leading atom has turned back, or has come clear, with whatever it carries, by 2.5 Å more than the covalent radii's sum and at least 4 Å, or by 0.8 Å less once it's over the whole slab and pulled by under 0.2 eV/Å. One that does neither in 1.6 ps or 700 steps, or that nears the slab's next image, counts as not leaving. One that is clear counts as leaving if it has energy to spare. That is its kinetic energy along the normal, less the binding that remains and the numerical drift of the total energy, of which a hot molecule, or one with atoms that weren't kicked, is charged only its rise's share. The binding comes from the slab and the fragment calculated apart, each neutral and as it stands. Kicks are tried until one that takes it off and one that doesn't lie within 6%. That assumes that a stronger kick never does less, which can fail where the atom runs into others or can take them with it. Where that seemed likely, a weaker kick was tried too.", "limits": "This is one site and one direction, and counts only the first flight. What leaves is taken to be neutral, and the electrons stay in their lowest state that was found. Their total spin is free to change, which a real flight may be too quick for, and would then cost more. There are no vibrations, which would spread the threshold, and no spin–orbit coupling, which would lower it for a heavy open-shell atom. It isn't the ion energy at which sputtering begins, since an ion passes on only part of its energy, and that has to be turned outwards.", "check_against_measurements": "Three thresholds in r²SCAN were checked against electron-beam damage. A threshold's largest part is the energy to free an atom, which was checked by 24 elements' cohesive energies, without zero-point or spin–orbit terms. In r²SCAN those are a mean of 0.36 eV (6%) off, and the differences between elements 0.51 eV (25%), of which 94% have the right sign. The three thresholds meet the marks that were set beforehand, but those differences miss theirs, of 20%, so a comparison between elemental solids is rough. Al's own cohesive energy is 3.61 eV, 6.5% over the measured one (Kittel, 2005). Its bonds to other elements weren't checked.", "slab": "Al₆₀H₂₄, over 83 Å². The slab was cut from the bulk crystal, with 5 atomic layers. The lowest 2 are held at the bulk's places. The modified layer is the lowest, in r²SCAN+rVV10 in our DFT code, of those that learned potentials proposed after 21,978 trial structures. A plasma leaves a layer that is less ordered, and often thicker. Its lattice is r²SCAN+rVV10's, from our DFT code. Its free atoms were relaxed in r²SCAN in VASP, to a largest force of 0.04 eV/Å.", "threshold_in_r²SCAN": {"eV": 6.23, "between_eV": [6.135, 6.317], "found": "as the middle of those two kicks, to within 1.5%", "the_Al_leaves_just_above_it_as": "AlH₃"}, "the_kicked_atoms": {"about": "In r²SCAN, before the kick. Bonds are judged by distance, up to 1.25 times the covalent radii's sum, but none is counted between a compound's cations, and only one for an H on a non-metal. Bader's charges scatter by about 0.1 e between like atoms.", "kicked_mass_Da": 27.0, "depth_of_the_Al_under_the_highest_atom_Å": 1.93, "bonds_to_the_rest_Å": {"Al–H": [1.7, 1.72, 1.73, 1.73, 1.75, 1.86], "Al–Al": [2.63]}, "in_the_way": "Going straight, a kicked Al would pass 1.08 Å from H 72. They're 1.86 Å apart at rest, and their covalent radii sum to 1.52. That atom is carried off too.", "Bader_charges_e": {"the_kicked_Al": 2.27, "mean_of_the_atoms_that_hold_it": {"Al": 1.61, "H": -0.78}}}, "frozen_removal_energy": {"about": "The energy to take the kicked atoms far away with every atom frozen, theirs and the slab's, as single points on the r²SCAN structure. The slab and the free atoms are each neutral, and each the lowest that a few starting spins led to. The other methods start from r²SCAN's electronic states, and only rVV10 has long-range dispersion. Nothing relaxes, so it's more than a desorption energy.", "eV": {"r²SCAN": 7.53, "r²SCAN+rVV10": 7.66, "PBEsol": 7.21, "RPBE": 6.53}, "the_methods": "agree that it costs energy", "spread_eV": 1.13, "spread_%_of_r²SCAN's": 15.0, "moments_in_r²SCAN_μB": {"free Al": 1, "the slab that is left": 0.01}}, "trials_in_r²SCAN": [{"kick_eV": 6.135, "outcome": "the Al turned back", "after_fs": 229, "steps_calculated": 192, "highest_rise_Å": 4.45, "drift_of_the_total_energy_%_of_the_kick": -0.2}, {"kick_eV": 6.317, "outcome": "AlH₃ leaves", "after_fs": 213, "steps_calculated": 170, "highest_rise_Å": 4.99, "kinetic_energy_along_the_normal_eV": 0.14, "binding_that_remains_eV": 0.0, "spare_eV": 0.15, "drift_of_the_total_energy_%_of_the_kick": -0.5}, {"kick_eV": 6.504, "outcome": "AlH₃ leaves", "after_fs": 180, "steps_calculated": 149, "highest_rise_Å": 5.56, "kinetic_energy_along_the_normal_eV": 0.58, "binding_that_remains_eV": 0.02, "spare_eV": 0.57, "drift_of_the_total_energy_%_of_the_kick": -0.6}, {"kick_eV": 10.84, "outcome": "AlH₃ leaves", "after_fs": 73, "steps_calculated": 72, "highest_rise_Å": 5.03, "kinetic_energy_along_the_normal_eV": 5.64, "binding_that_remains_eV": 0.08, "spare_eV": 5.57, "drift_of_the_total_energy_%_of_the_kick": -0.2}], "the_slowest_flight_that_left": {"about": "In r²SCAN, after the kick of 6.317 eV. The rise, the kinetic energy and the pull are along the normal, for the centre of mass of the kicked atoms with any ligands that hung on them, less any that have broken away. Their moment is that within the PAW spheres, which hold only part of it.", "columns": ["fs", "rise_Å", "kinetic_energy_eV", "the_cell's_potential_energy_eV", "pull_back_eV_per_Å", "moment_μB"], "rows": [[8.21, 0.53, 5.19, 0.81, 3.29, 0.0], [17.69, 1.07, 3.94, 1.59, 1.13, 0.0], [27.1, 1.55, 3.39, 2.06, 1.72, 0.0], [37.51, 2.04, 2.83, 2.55, 0.98, 0.0], [48.7, 2.5, 1.88, 3.23, 1.82, 0.0], [65.25, 3.03, 0.9, 3.74, 1.8, 0.0], [87.12, 3.52, 0.49, 3.95, 0.24, 0.0], [118.08, 4.01, 0.24, 4.5, 0.15, 0.0], [161.26, 4.51, 0.12, 4.6, 0.06, 0.0]], "hardest_pull_eV_per_Å": 3.29, "at_a_rise_of_Å": 0.53, "as_AlH₃_comes_clear": {"angle_from_the_normal_deg": 23, "kinetic_energy_of_its_sideways_motion_eV": 0.02, "kinetic_energy_of_its_rotation_and_vibration_eV": 0.26, "kinetic_energy_of_the_slab_eV": 1.25, "largest_move_of_an_atom_of_the_slab_Å": 1.95}}, "least_energy_of_a_particle_that_could_give_the_kick": {"about": "By the kinematics of one elastic head-on collision, from the r²SCAN threshold. They hold only for one direct hit from behind the atom, as by an electron that has crossed a thin foil, and aren't thresholds for a plasma's ions.", "an_ion_eV": {"He": 13.8, "Ne": 6.36, "Ar": 6.47, "Kr": 8.45, "Xe": 11.0}, "an_electron_keV": 71.5}, "tests_of_the_method": {"The frozen removal energy in r²SCAN on a shifted 4×4 mesh": {"eV": 7.38, "difference_eV": -0.14, "difference_%": -1.9}}, "structure": {"about": "In Å, with atoms counted from 0.", "cell": [[9.77, 0.0, 0.0], [-4.885, 8.461, 0.0], [0.0, 0.0, 26.3]], "symbols": ["Al", "Al", "Al", "Al", "Al", "Al", "Al", "Al", "Al", "Al", "Al", "Al", "Al", "Al", "Al", "Al", "Al", "Al", "Al", "Al", "Al", "Al", "Al", "Al", "Al", "Al", "Al", "Al", "Al", "Al", "Al", "Al", "Al", "Al", "Al", "Al", "Al", "Al", "Al", "Al", "Al", "Al", "H", "H", "H", "H", "H", "H", "H", "H", "H", "H", "Al", "Al", "Al", "Al", "Al", "Al", "Al", "Al", "Al", "Al", "Al", "Al", "Al", "Al", "Al", "Al", "Al", "Al", "H", "H", "H", "H", "H", "H", "H", "H", "H", "H", "H", "H", "H", "H"], "positions": [[-1.628, 2.82, 2.0], [-1.628, 5.64, 2.0], [-4.071, 7.051, 2.0], [0.814, 1.41, 2.0], [0.814, 4.23, 2.0], [3.256, 0.0, 2.0], [3.256, 2.82, 2.0], [3.256, 5.64, 2.0], [0.814, 7.051, 2.0], [5.699, 1.41, 2.0], [5.699, 4.23, 2.0], [8.141, 0.0, 2.0], [-0.814, 1.41, 4.303], [-0.814, 4.23, 4.303], [-3.256, 5.64, 4.303], [1.628, 0.0, 4.303], [1.628, 2.82, 4.303], [-0.814, 7.051, 4.303], [4.071, 1.41, 4.303], [4.071, 4.23, 4.303], [1.628, 5.64, 4.303], [6.513, 0.0, 4.303], [6.513, 2.82, 4.303], [4.071, 7.051, 4.303], [0.016, -0.002, 6.623], [-0.023, 2.846, 6.644], [-2.462, 4.196, 6.657], [-2.43, 7.043, 6.635], [2.46, 1.425, 6.629], [0.018, 5.611, 6.63], [-4.043, 7.004, 8.928], [0.819, 1.444, 8.912], [-1.623, 2.844, 9.12], [-1.625, 5.618, 8.929], [3.286, 0.042, 8.918], [0.813, 4.215, 9.152], [-3.896, 7.008, 13.411], [1.7, -0.081, 11.149], [-1.764, 2.479, 12.491], [-1.45, 8.485, 13.39], [-0.739, 7.084, 11.149], [0.68, 4.548, 12.515], [0.858, 3.932, 10.946], [-1.579, 3.106, 10.924], [-0.639, 9.657, 12.314], [-3.06, 1.493, 11.85], [-2.916, 3.583, 13.15], [1.814, 5.829, 12.356], [-4.558, 5.578, 14.047], [-0.173, 8.111, 14.42], [-0.597, 5.544, 11.907], [-0.478, 3.434, 13.152], [4.901, -0.002, 6.623], [4.861, 2.846, 6.644], [2.422, 4.196, 6.657], [2.455, 7.043, 6.635], [7.344, 1.425, 6.629], [4.903, 5.611, 6.629], [0.842, 7.004, 8.929], [5.704, 1.444, 8.912], [3.262, 2.844, 9.119], [3.26, 5.618, 8.929], [8.17, 0.042, 8.917], [5.698, 4.215, 9.152], [0.989, 7.008, 13.411], [6.585, -0.08, 11.148], [3.12, 2.477, 12.49], [3.433, 8.487, 13.39], [4.145, 7.086, 11.149], [5.564, 4.549, 12.516], [5.741, 3.933, 10.946], [4.246, 9.658, 12.317], [2.761, 9.921, 14.005], [1.969, 3.582, 13.15], [6.698, 5.829, 12.356], [4.709, 8.107, 14.421], [4.287, 5.547, 11.908], [4.406, 3.433, 13.151], [2.269, 7.417, 14.424], [3.306, 3.106, 10.924], [2.76, 1.459, 14.002], [-2.615, 7.416, 14.424], [0.327, 5.578, 14.047], [1.823, 1.493, 11.847]], "held_atoms": [0, 1, 2, 3, 4, 5, 6, 7, 8, 9, 10, 11, 12, 13, 14, 15, 16, 17, 18, 19, 20, 21, 22, 23], "kicked_atoms": [38], "direction_of_the_kick": [0, 0, 1], "moves_of_over_0.2_Å_by_the_end_of_the_trial_at_6.317_eV": {"Al 30": [0.04, -0.07, 0.26], "Al 32": [-0.15, -0.15, 0.25], "Al 33": [-0.01, -0.13, 0.21], "Al 36": [-0.01, -0.05, 0.37], "Al 37": [0.12, -0.17, 0.31], "Al 38": [-0.51, 0.24, 4.99], "Al 39": [-0.1, -0.16, 0.37], "Al 40": [0.18, 0.02, 0.33], "Al 41": [0.26, 0.39, -0.14], "H 42": [0.29, 0.25, -0.12], "H 43": [-0.52, -1.02, 0.33], "H 44": [-0.23, -0.06, 0.41], "H 45": [-0.24, -0.81, 0.93], "H 46": [1.94, -0.51, 3.47], "H 47": [0.46, 0.07, -0.03], "H 48": [-0.16, -0.7, 1.26], "H 49": [-0.01, 0.09, 0.36], "H 50": [-0.11, -0.26, -0.01], "H 51": [-2.37, -1.76, 5.38], "Al 60": [0.03, -0.03, 0.46], "Al 61": [0.03, -0.05, 0.3], "Al 63": [-0.05, -0.12, -0.27], "Al 64": [0.01, 0.32, 0.18], "Al 65": [0.35, 0.78, 0.02], "Al 66": [-0.36, -0.08, 0.36], "Al 67": [0.24, -0.12, 0.24], "Al 68": [0.04, -0.12, 0.21], "Al 69": [-0.41, -0.15, 1.27], "H 70": [0.24, -0.46, 1.87], "H 71": [-0.25, 0.28, 1.43], "H 72": [-0.93, 2.65, 4.0], "H 73": [-0.62, -0.17, -0.19], "H 74": [-0.08, -0.31, 1.28], "H 75": [-0.05, -0.66, 0.47], "H 76": [0.16, 0.16, 0.93], "H 77": [-0.76, 0.02, 0.68], "H 78": [0.03, 0.19, 0.09], "H 79": [0.05, -0.09, 0.42], "H 80": [-0.4, -0.13, 0.18], "H 81": [-0.04, 0.15, 0.39], "H 82": [0.36, 0.05, 0.05]}}, "run_times": ["r²SCAN relaxation in VASP (84 atoms): 740 s on 32 vCPUs (Intel Xeon).", "single point in VASP (r²SCAN), 7 runs (80 to 84 atoms): 159 to 591 s each on 32 vCPUs (AMD EPYC, Intel Xeon).", "single points of a free atom or molecule in VASP, in several spin states (r²SCAN), 4 runs (1 to 4 atoms): 30 to 59 s each on 16 vCPUs (AMD EPYC, Intel Xeon).", "a leg of a r²SCAN trajectory in VASP, 5 runs (84 atoms): 2,320 to 7,140 s each on 32 vCPUs (AMD EPYC, Intel Xeon).", "single points in VASP (r²SCAN, r²SCAN+rVV10, PBEsol, RPBE), 2 runs (83 to 84 atoms): 240 to 291 s each on 32 vCPUs (AMD EPYC).", "single points of a free atom or molecule in VASP, in several spin states (r²SCAN, r²SCAN+rVV10, PBEsol, RPBE) (1 atoms): 40 s on 16 vCPUs (AMD EPYC).", "r²SCAN single point in VASP, with Bader's charges by critic2 (84 atoms): 285 s on 32 vCPUs (AMD EPYC)."]}